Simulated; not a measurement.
{"formula": "SrCrP2O7", "space_group": "P2_1/c", "property": "effective masses", "method": {"name": "r²SCAN+U without spin–orbit coupling or phonons, as the bare bands' conductivity masses, averaged over each edge's carriers at 300 K", "program": "The DFT code and BoltzTraP2 26.3.1"}, "notes": ["A carrier's mass is the harmonic mean over directions.", "The distance to the next band is the least at one k-point, among the states within 0.1 eV of the edge.", "The moments are held in their order, which a real crystal may have lost at 300 K. Another order, even of nearly the same energy, can halve or double a heavy mass.", "Values are capped at 50 mₑ. A heavier mass is only rough, and the interpolation's noise can make it far too light.", "These masses can depend strongly on the U, and with the same U two codes differed by a quarter in one of our tests. Real carriers in such a crystal may hop as small polarons, which are left out.", "The remaining notes are on the crystal's structure and ground state.", "In our tests on oxides, the gap in r²SCAN with a U missed measured ones by 0.5 eV on average, and was about as often too wide as too narrow.", "r²SCAN+U can choose the wrong magnetic order, or give one to a crystal that really has none."], "caution": "Some of these results are doubtful; see the notes after them.", "values": {"electron_mass_mₑ": 12, "electron_masses_by_direction_mₑ": {"along b": 4.0, "at 22° from [101]": "over 50", "at 22° from a": "over 50"}, "electron_density_of_states_mass_mₑ": 12, "effective_density_of_conduction_states_at_300_K_per_cm3": 1.1e+21, "distance_to_the_next_conduction_band_of_its_spin_eV": 0.0, "hole_mass_mₑ": "over 50", "hole_masses_by_direction_mₑ": {"along b": 35, "at 26° from [101]": "over 50", "at 23° from [10−1]": "over 50"}, "hole_density_of_states_mass_mₑ": 18, "effective_density_of_valence_states_at_300_K_per_cm3": 2e+21, "distance_to_the_next_valence_band_of_its_spin_eV": 0.0}, "structure": {"cell": {"a": 5.441, "b": 8.302, "c": 13.639, "beta": 113.18}, "sites": [["Sr", "4e", 0.0081, 0.1574, 0.2215], ["Cr", "4e", 0.3206, 0.6448, 0.6108], ["P", "4e", 0.3285, 0.1973, 0.0141], ["P", "4e", 0.4072, 0.0389, 0.6612], ["O", "4e", 0.1244, 0.1815, 0.9013], ["O", "4e", 0.1842, 0.0616, 0.6995], ["O", "4e", 0.2577, 0.099, 0.0948], ["O", "4e", 0.3149, 0.1165, 0.5448], ["O", "4e", 0.3337, 0.6237, 0.7663], ["O", "4e", 0.3822, 0.6645, 0.472], ["O", "4e", 0.4748, 0.6351, 0.1498]], "relaxed_in": "r²SCAN+U (U = 1 eV on Cr)", "starting_structure": "a measured one from the Crystallography Open Database"}, "ground_state": {"method": "r²SCAN+U", "program": "dft", "energy_above_hull_meV_per_atom": 0, "magnetic_order": "antiferromagnetic"}, "notes_on_the_results": {"notes": ["Electrons: 4.04 mₑ along b, 510 at 22° from [101] and 3100 at 22° from a, with a harmonic mean of 12.0. Their density-of-states mass, with all bands and valleys, is 12.5 mₑ. At the edge's own wavevector, the next band of its spin lies 0.01 eV higher. Among the states within 0.1 eV of the edge, that vertical distance falls to zero.", "Holes: 35.0 mₑ along b, 62 at 26° from [101] and 560 at 23° from [10−1], with a harmonic mean of 65. Their density-of-states mass, with all bands and valleys, is 18.3 mₑ. At the edge's own wavevector, the next band of its spin lies 0.02 eV lower. Among the states within 0.1 eV of the edge, that vertical distance falls to zero.", "The gap of these bands, 2.70 eV, is well under HSE06's, 4.55, but HSE06 can overstate the gaps of such compounds, so either may be the nearer.", "The magnetic cell is twice as large as the crystal's primitive cell. That folds the bands, so the next band can be the same one, brought from another wavevector."], "on_the_method": {"known_error": "We have no test on magnets or on bands as narrow as its electrons' and holes', whose masses depend strongly on the functional and the U, and whose real carriers often hop as small polarons."}}, "run_times": {"this_property": ["r²SCAN+U single point with band energies, 8 runs (88 atoms, 36 k-points, spin-polarised): from 83 s (bands at 1 k-point) to 8.4 min (bands at 160 k-points) on 16 vCPUs (AMD EPYC), summing to 44 min.", "BoltzTraP2, band interpolation and Boltzmann transport (88 atoms, 16 bands, 204 irreducible k-points): 3 s on 4 vCPUs (AMD EPYC).", "Together these used 12 vCPU-hours."]}}